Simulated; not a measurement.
{"formula": "CdSnSbP", "space_group": "Cc", "property": "Seebeck coefficient against doping and temperature", "of": {"carriers": "electrons"}, "method": {"name": "Boltzmann equation at a constant relaxation time, on HSE06's bands with spin–orbit coupling, as our own script fitted them to its levels and r²SCAN's", "program": "The DFT code and BoltzTraP2 26.3.1", "known_error": "In our tests on 16 doped crystals with gaps under 1 eV in r²SCAN, it missed 66 measured coefficients by 20 μV/K in the median, and nine in ten by under 70."}, "notes": ["BoltzTraP2 interpolated the bands from 351 k-points that symmetry leaves distinct, and misses further points near the edges by about 2 meV.", "The undoped values hang on the gap, and the coefficient above all on the assumption that electrons and holes have the same relaxation time. At 300 and 600 K they hold only for a perfect crystal, since a real one's defects can outnumber so few carriers. At 300 K the coefficient can be tens of μV/K off, since the sums count no state over 18 kT from the Fermi level.", "Each mass is that of one parabolic band with as many electrons and the same conductivity or Seebeck coefficient. Those are of the electrons alone, and count the undoped crystal's own among them.", "The values without an axis are for grains of all orientations side by side. In so low a symmetry the axes are the conductivity's principal ones, which are found anew at each doping and temperature.", "While one sign of carrier conducts, the coefficient depends on how the relaxation time changes with energy, and not on its length. The second set of values has scattering in proportion to the density of states, which in doped crystals missed measurements by more, nearly always falling short, and sometimes had the wrong sign.", "Doping only moves the Fermi level in the static crystal's bands, which is crude at 10²¹ per cm³. Phonon drag and polarons are left out, and whether the crystal can be so doped or so heated isn't calculated."], "caution": "Some of these results are doubtful; see the notes after them.", "structure": {"cell": {"a": 8.801, "b": 8.81, "c": 7.432, "beta": 125.24}, "sites": [["Cd", "4a", 0, 0.1485, 0], ["Sn", "4a", 0.0355, 0.3877, 0.5012], ["Sb", "4a", 0.1457, 0.121, 0.7504], ["P", "4a", 0.1446, 0.3806, 0.251]], "relaxed_in": "r²SCAN+rVV10", "starting_structure": "a calculated one from the Open Quantum Materials Database"}, "values": {"net_doping_per_cm3": [1e+18, 1e+19, 1e+20, 1e+21], "seebeck_coefficient_microvolt_per_K": {"300 K": [-141, -44, null, null], "600 K": [-227, -89, null, null], "900 K": [-277, -145, null, null]}, "seebeck_coefficient_with_scattering_by_density_of_states_microvolt_per_K": {"300 K": [-95, -10, null, null], "600 K": [-164, -28, null, null], "900 K": [-210, -54, null, null]}, "seebeck_coefficient_by_axis_microvolt_per_K": {"best conducting": {"300 K": [-142, -44, null, null], "600 K": [-228, -90, null, null], "900 K": [-273, -145, null, null]}, "second": {"300 K": [-142, -45, null, null], "600 K": [-228, -90, null, null], "900 K": [-280, -148, null, null]}, "third": {"300 K": [-140, -43, null, null], "600 K": [-225, -87, null, null], "900 K": [-278, -142, null, null]}}, "conductivity_over_relaxation_time_1e18_per_ohm_m_s": {"300 K": [0.43, 3.0, null, null], "600 K": [0.38, 2.9, null, null], "900 K": [0.35, 2.6, null, null]}, "conductivity_over_relaxation_time_by_axis_1e18_per_ohm_m_s": {"best conducting": {"300 K": [0.51, 3.7, null, null], "600 K": [0.45, 3.5, null, null], "900 K": [0.42, 3.1, null, null]}, "second": {"300 K": [0.39, 2.8, null, null], "600 K": [0.35, 2.7, null, null], "900 K": [0.32, 2.4, null, null]}, "third": {"300 K": [0.38, 2.6, null, null], "600 K": [0.33, 2.5, null, null], "900 K": [0.3, 2.2, null, null]}}, "undoped_seebeck_coefficient_microvolt_per_K": {"300 K": -605, "600 K": -337, "900 K": -229}, "undoped_seebeck_coefficient_with_scattering_by_density_of_states_microvolt_per_K": {"300 K": -940, "600 K": -479, "900 K": -312}, "undoped_seebeck_coefficient_by_axis_microvolt_per_K": {"best conducting": {"300 K": -417, "600 K": -271, "900 K": -190}, "second": {"300 K": -723, "600 K": -365, "900 K": -245}, "third": {"300 K": -786, "600 K": -408, "900 K": -270}}, "undoped_conductivity_over_relaxation_time_1e18_per_ohm_m_s": {"300 K": 1.3e-05, "600 K": 0.0093, "900 K": 0.11}, "undoped_conductivity_over_relaxation_time_by_axis_1e18_per_ohm_m_s": {"best conducting": {"300 K": 1.7e-05, "600 K": 0.012, "900 K": 0.14}, "second": {"300 K": 1.1e-05, "600 K": 0.0083, "900 K": 0.1}, "third": {"300 K": 1e-05, "600 K": 0.0077, "900 K": 0.092}}, "undoped_carriers_of_each_sign_per_cm3": {"300 K": 23000000000000.0, "600 K": 2e+16, "900 K": 2.9e+17}, "fermi_level_above_the_conduction_band_bottom_eV": {"300 K": [0.05, 0.23, null, null], "600 K": [0.01, 0.22, null, null], "900 K": [-0.06, 0.18, null, null]}, "conductivity_mass_in_electron_masses": {"300 K": [0.066, 0.093, null, null], "600 K": [0.075, 0.098, null, null], "900 K": [0.088, 0.11, null, null]}, "seebeck_mass_in_electron_masses": {"300 K": [0.056, 0.068, null, null], "600 K": [0.061, 0.073, null, null], "900 K": [0.071, 0.09, null, null]}, "highest_power_factor_over_relaxation_time_1e10_W_per_m_K2_s": {"300 K": 0.86, "600 K": 6.2, "900 K": 21}, "doping_at_that_power_factor_per_cm3": {"300 K": 1e+18, "600 K": 6e+19, "900 K": 9e+19}, "seebeck_coefficient_at_that_power_factor_microvolt_per_K": {"300 K": -136, "600 K": -77, "900 K": -129}, "with_a_coefficient_of_at_least_100_microvolt_per_K": {"highest_power_factor_over_relaxation_time_1e10_W_per_m_K2_s": {"600 K": 2.4}, "doping_at_that_power_factor_per_cm3": {"600 K": 4e+18}, "seebeck_coefficient_at_that_power_factor_microvolt_per_K": {"600 K": -129}}, "gap_of_these_bands_eV": 0.56}, "ground_state": {"method": "r²SCAN+rVV10", "program": "dft", "energy_above_hull_meV_per_atom": 20, "magnetic_order": "none"}, "notes_on_the_results": {"notes": ["The bands are r²SCAN's, corrected by a fit to HSE06's own levels at 42 k-points. Near the edges the fit misses a point that is left out of it by about 2 meV, on average.", "The bands have a gap of 0.56 eV, against a gap of 0.25 eV in r²SCAN with spin–orbit coupling. HSE06 was made self-consistent on a thin k-mesh, which can widen a narrow gap by about 0.05 eV.", "Within 0.3 eV of their bottom, the conduction bands have minima at Γ (one valley).", "The undoped crystal's own electrons and holes change the coefficient by 10 μV/K or more up to 10¹⁸ per cm³ at 900 K, and the second set's often at heavier doping and lower temperature too. Those values hang on the gap, and on giving electrons and holes the same relaxation time.", "A null Seebeck coefficient at one doping is where the Fermi level would lie over 0.5 eV beyond the gap, which wasn't calculated.", "The highest power factor is sought among the dopings of 10¹⁷ to 10²¹ per cm³ that give the coefficient the carriers' own sign, and leave the Fermi level within 0.5 eV of the gap. At 600 and 900 K it is still rising at one of those limits. At 600 K its coefficient is under 100 μV/K in size, so the carriers' own conduction of heat would leave a poor thermoelectric.", "The remaining notes are on the crystal's structure and ground state.", "In r²SCAN+rVV10, a gap as narrow as this crystal's is often half the real one, or less."]}, "run_times": {"this_property": ["r²SCAN single point, 2 runs (8 atoms): 9 s (36 k-points) and 16 s (180 k-points) on 4 vCPUs (Intel Xeon 6975P-C).", "r²SCAN single point with band energies, 4 runs (8 atoms, 100 k-points): from 8 s (bands at 1 k-point) to 52 s (bands at 177 k-points) on 4 vCPUs, summing to 89 s.", "r²SCAN+SOC single point with band energies, 7 runs (8 atoms, 75 k-points): from 20 s (bands at 8 k-points) to 57 s (bands at 92 k-points) on 16 vCPUs (AMD EPYC), summing to 4.3 min.", "Gaussian-process model of a hybrid's correction to the bands, 3 runs: 2 s each on 4 vCPUs (AMD EPYC), summing to 6 s.", "HSE06+SOC single point with band energies, 2 runs (8 atoms, 16 k-points, light settings): 4.4 min (bands at 15 k-points) and 4.9 min (bands at 19 k-points) on 16 vCPUs (AMD EPYC).", "BoltzTraP2, band interpolation and Boltzmann transport (8 atoms, 10 bands, 351 irreducible k-points): 21 s on 4 vCPUs (AMD EPYC).", "BoltzTraP2, band interpolation and search for valleys (8 atoms, 10 bands, 351 irreducible k-points): 17 s on 4 vCPUs (AMD EPYC).", "Together these used 3.8 vCPU-hours."]}}